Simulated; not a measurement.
{"formula": "Cr", "space_group": "Im-3m", "property": "sound speeds, the Debye temperature, and rough estimates of the thermal conductivity", "method": {"name": "Christoffel's equation for sound, starting from the crystal as relaxed in vdW-DF3-opt2", "program": "VASP 6.6.1", "run_in": "vdW-DF3-opt2", "by_quantity": ["Debye temperature, longitudinal speed of sound, transverse speed of sound: vdW-DF3-opt2, from the elastic constants"], "in_general": "The elastic constants, from strained cells in the ground state's own method, give the speeds and the Debye temperature. Cahill's model gives the conductivity of a glass, and Slack's formula a rough one for the crystal, with no scattering calculated and the anharmonicity guessed from Poisson's ratio. In our test on 51 measured crystals, with r²SCAN's elastic constants, Slack's was typically off by a factor of 2.6, either way. The ground state's own program gives the stresses. Our own scripts fit the elastic constants to them, and apply the published formulas."}, "structure": {"cell": {"a": 2.836}, "sites": [["Cr", "2a", 0, 0, 0]], "relaxed_in": "vdW-DF3-opt2", "starting_structure": "a measured one from the Crystallography Open Database"}, "values": {"longitudinal_sound_speed_of_a_polycrystal_in_km/s": 7.22, "shear_sound_speed_of_a_polycrystal_in_km/s": 4.15, "Debye_mean_of_the_sound_speeds_in_km/s": 4.56, "highest_sound_speed_in_any_direction_in_km/s": 7.97, "lowest_sound_speed_in_any_direction_in_km/s": 3.61, "acoustic_impedance_of_a_polycrystal_in_MRayl": 54.7, "Debye_temperature_from_the_elastic_constants_in_K": 603, "least_lattice_thermal_conductivity_at_300_K_by_Cahill's_model_in_W/(m_K)": 1.34, "lattice_thermal_conductivity_at_300_K_by_Slack's_formula_in_W/(m_K)": null}, "notes_on_the_results": {"notes": ["Sound, from the elastic constants by VASP's vdW-DF3-opt2: in a polycrystal 7.22 km/s lengthwise and 4.15 in shear, from a bulk modulus of 222 GPa, a shear modulus of 130 GPa and a density of 7.57 g/cm³. Its acoustic impedance is 54.7 MRayl.", "The three waves' speeds in km/s are 7.97, 3.61 and 3.61 along a. Over all directions they range from 3.61 to 7.97.", "Debye temperature: 603 K, from a mean speed of 4.56 km/s, which is over the single crystal's directions and weights the slowest waves most.", "Cahill's model gives 1.34 W/(m K) at 300 K for the conductivity that its lattice would have as a glass, which is roughly the least that it could have.", "In vdW-DF3-opt2 it is a metal, whose electrons carry and scatter heat, so Slack's estimate is left out."]}, "run_times": {"this_calculation": ["The learned potential PET-OMat, finite-difference Hessian to precondition DFT's relaxation, 3 runs (2 atoms): 1 s each on 4 vCPUs (AMD EPYC), summing to 3 s.", "VASP, vdW-DF3-opt2 relaxation in a fixed cell for the elastic constants, 3 runs (2 atoms, 29×29×29 k-mesh, spin-polarised, 1 step): 85 s to 12 min each on 16 vCPUs, summing to 23 min.", "Together these used 6.2 vCPU-hours."]}}